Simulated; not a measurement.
{"material": "amorphous Ta₂O₅", "defect": "Te in place of Ta", "method": "These results are calculated by density functional theory, in the hybrid HSE06 unless a key names another functional. The film is modelled by 6 periodic cells, with no surface, which were chosen from 8 for a low energy and a wide gap. First the learned potential PET-MAD-S 1.6 quenched them from the melt at about 70 K/ps, with springs to keep hot anions from pairing. r²SCAN then aged each by keeping whichever of over 100 local disturbances lowered it, and r²SCAN+rVV10 relaxed it to zero stress. Plain r²SCAN then relaxed its atoms once more. Each site is a random Ta atom of a cell. The film only relaxes about the defect, and isn't melted or annealed with it, so an impurity that was there during growth may be bonded otherwise. Our plane-wave PAW DFT code relaxed each charge at fixed volume and spin, first in r²SCAN (500 eV) from distorted starts and from the neighbouring charges' structures, and then in HSE06 (450 eV) from the best of those, at Γ. Spin–orbit coupling and zero-point motion are left out. Charged cells have Kumagai and Oba's correction, and vertical levels that of Gake et al., both in our own code, with the film's dielectric constants from perturbation theory in r²SCAN, at Γ in one to three of its cells.", "known_error": "In our tests, mostly on vacancies, H and main-group guests in oxides and nitrides, a site's thermodynamic level in HSE06 moved by 0.05 eV in VASP at the same structures (root mean square), by 0.2 in a cell four times as large, and by 0.2 with 60% more starts, which moved a mean of six sites by 0.1. Most hardly moved, and a few by 1 eV or more. Those starts moved HSE06's vertical levels by 0.4 eV, and formation energies in both HSE06 and r²SCAN by 0.2, apart from two sites in Si₃N₄. Where we compared them, HSE06's gaps of such cells lay from about 1.5 eV under measured ones (SiO₂ and AlN) to about 1 over (Nb₂O₅), so whether a level near an edge is in a real film's gap isn't settled.", "check_against_measurements": "In HSE06, eleven vertical levels in amorphous oxides were 0.9 eV from measured absorption, photoemission and detrapping energies (root mean square), which misses our bar of 0.6, though an absorption also has the attraction that these leave out. The error in a change was 1.2 eV, against 2.1 for predicting none. HSE06's thermodynamic levels in two silicate glasses failed against redox potentials in melts: under 80% of pairs were in order, and changes were worse than predicting none. A melt compensates each charge and these cells don't, and the errors follow the defect's charge, by about 1 eV for each unit.", "definitions": "A level is the Fermi level at which two relaxed charges are equal in energy, whatever barrier lies between them. A vertical level keeps the atoms of its first charge, and has no attraction between electron and hole. Each method's edges are its own highest filled and lowest empty levels of the same cell with nothing added. They can be tail states, and they and the film's own traps can lie on the miscoordinated atoms that a fast quench leaves. U is the level at which a charge gains an electron less that at which it loses one. It is given only at sites where every carrier is on or beside the defect, and the spin on the Te changes in both steps with no bond between anions made or broken, so its mean needn't be the difference of the mean levels. A carrier counts as spread if under about half of it lies in a sphere of 15 atoms' volume. So small a cell can't hold a shallow, hydrogen-like state. A state with no unpaired electron is spin-restricted. Each method has its own state of each charge, which is the lowest that it found, except that one with a spread carrier has to be 0.7 eV lower to count, and one with a carrier trapped elsewhere 0.5 eV. Charges that weren't tried can be lower, as the film itself can trap further carriers. A bond is any contact within 0.45 Å of the covalent radii's sum that no third atom bridges at over 80°. Formation energies have the Fermi level at the method's own valence edge, and exchange atoms with trigonal Te and bcc Ta. They leave out what the glass itself gained, where undoing the defect shows a gain. If the Te held all the change, its formal valence would be the charge plus 5. An atom's spin or share is that in its Voronoi cell.", "charges_tried": ["+1", "0", "−1"], "site": "4 of 6", "place_angstrom": [9.17, 4.08, 8.09], "bonds_of_the_Ta_that_was_there_in_r2scan": "O at 1.80, O at 1.93, O at 1.94, O at 1.96, O at 1.98 Å", "the_host_cells_atoms_by_number_of_bonds_in_r2scan": {"O": {"2": 60, "3": 15}, "Ta": {"4": 1, "5": 14, "6": 14, "7": 1}}, "structure_before_relaxing_made_from_the_r2scan_host": {"lattice_angstrom": [[11.385, -0.149, 0.019], [-0.15, 11.592, -0.033], [0.018, -0.032, 11.585]], "positions_angstrom": {"O1": [10.08, 2.67, 7.03], "O2": [6.6, 0.81, 3.03], "O3": [1.36, 6.99, 7.25], "O4": [3.78, 0.42, 7.86], "O5": [0.48, 7.33, 9.8], "O6": [8.26, 4.22, 11.68], "O7": [0.49, 2.14, 9.58], "O8": [6.89, 9.37, 9.47], "O9": [7.6, 3.61, 7.08], "O10": [2.51, 10.36, 0.51], "O11": [4.69, 9.65, 7.81], "O12": [7.02, 8.35, 1.96], "O13": [11.04, 9.82, 5.12], "O14": [7.84, -1.3, 3.63], "O15": [6.18, 9.3, 5.57], "O16": [6.3, 3.47, 1.63], "O17": [4.39, 12.11, 4.33], "O18": [3.3, 6.65, 11.03], "O19": [7.62, 5.57, 5.23], "O20": [2.9, 8.93, 9.8], "O21": [3.16, 3.26, 3.51], "O22": [10.96, 4.2, 2.57], "O23": [5.86, 11.61, 6.14], "O24": [5.0, 9.76, 3.15], "O25": [5.49, 5.91, 6.39], "O26": [0.71, 3.21, 4.6], "O27": [2.99, 5.38, 8.45], "O28": [10.39, 6.23, 0.28], "O29": [1.05, 8.03, 0.74], "O30": [7.23, 1.32, 10.94], "O31": [9.91, 0.61, 10.91], "O32": [1.83, 5.92, 3.08], "O33": [3.13, 7.97, 2.15], "O34": [2.7, 1.44, 5.53], "O35": [10.83, 11.57, 8.2], "O36": [8.93, 3.02, 9.53], "O37": [5.44, 6.15, 1.56], "O38": [9.92, 4.56, 5.12], "O39": [10.57, 9.06, 7.38], "O40": [4.81, 8.71, 12.05], "O41": [4.74, -0.13, -0.85], "O42": [8.76, 2.34, 4.22], "O43": [1.4, 4.73, 10.34], "O44": [5.26, 4.44, 10.68], "O45": [5.44, 7.28, 4.06], "O46": [7.19, 8.03, 7.38], "O47": [10.53, 6.99, 5.65], "O48": [8.61, 5.39, 2.57], "O49": [8.7, 2.24, 1.59], "O50": [7.46, 10.57, 0.38], "O51": [10.63, 3.26, 0.09], "O52": [1.69, 3.47, 1.33], "O53": [5.51, 6.9, 9.08], "O54": [4.97, 2.94, 6.67], "O55": [10.93, 4.89, 8.23], "O56": [8.29, 5.77, 8.56], "O57": [1.56, 8.15, 4.63], "O58": [6.59, 11.63, 8.61], "O59": [1.82, 9.71, 7.11], "O60": [1.99, 11.42, 9.68], "O61": [3.05, 2.33, 10.8], "O62": [9.18, 7.98, 10.01], "O63": [1.12, 0.97, 0.16], "O64": [9.67, 8.7, 1.1], "O65": [7.14, 6.5, 11.04], "O66": [0.72, 9.73, 2.76], "O67": [3.63, 1.03, 1.75], "O68": [6.24, 3.42, 4.28], "O69": [1.26, 0.86, 3.19], "O70": [10.63, 0.6, 5.22], "O71": [8.32, 10.63, 6.8], "O72": [10.82, 6.96, 3.08], "O73": [11.19, 9.85, 10.6], "O74": [8.25, 7.74, 4.51], "O75": [9.77, 11.05, 2.4], "Ta76": [10.14, 10.75, 6.67], "Ta77": [4.39, 1.2, 6.33], "Ta78": [6.02, 10.81, 4.24], "Ta79": [3.07, 0.58, 0.01], "Ta80": [1.41, 4.15, 3.03], "Ta81": [7.3, 2.46, 2.95], "Ta82": [11.18, 10.98, 3.55], "Ta83": [1.27, 3.03, 11.06], "Ta84": [6.26, 4.25, 5.96], "Ta85": [4.24, 5.78, 9.75], "Ta86": [8.92, 2.14, 11.29], "Ta87": [6.42, 4.98, 0.48], "Ta88": [9.8, 4.78, 1.17], "Ta89": [3.02, 1.44, 3.56], "Ta90": [6.43, 11.18, 10.41], "Ta91": [1.08, 5.91, 8.8], "Ta92": [5.16, 7.96, 2.25], "Ta93": [10.33, 2.7, 5.2], "Ta94": [8.29, 9.75, 1.81], "Ta95": [1.19, 7.81, 2.8], "Ta96": [0.49, 8.29, 6.22], "Ta97": [10.72, 8.1, 11.14], "Ta98": [2.96, 10.22, 8.42], "Ta99": [6.54, 9.98, 7.49], "Ta100": [7.51, 7.32, 9.38], "Ta101": [2.94, 8.55, 11.71], "Ta102": [0.22, 0.26, 10.04], "Ta103": [6.63, 7.31, 5.51], "Ta104": [9.4, 6.22, 4.26], "Te105": [9.17, 4.08, 8.09]}}, "gap_in_hse06_ev": 5.05, "gap_in_r2scan_ev": 3.94, "levels": [{"charges": "+1/0", "above_valence_edge_in_hse06_ev": 2.49, "below_conduction_edge_in_hse06_ev": 2.56, "above_valence_edge_in_r2scan_ev": 1.65}, {"charges": "0/−1", "above_valence_edge_in_hse06_ev": 1.84, "below_conduction_edge_in_hse06_ev": 3.21, "above_valence_edge_in_r2scan_ev": 1.11}, {"charges": "+1/−1", "above_valence_edge_in_hse06_ev": 2.16, "below_conduction_edge_in_hse06_ev": 2.89, "above_valence_edge_in_r2scan_ev": 1.38}], "vertical_levels": [{"from_charge": "+1", "to_charge": "0", "above_valence_edge_in_hse06_ev": 4.47, "below_conduction_edge_in_hse06_ev": 0.59}, {"from_charge": "0", "to_charge": "+1", "above_valence_edge_in_hse06_ev": 0.73, "below_conduction_edge_in_hse06_ev": 4.32}, {"from_charge": "0", "to_charge": "−1", "above_valence_edge_in_hse06_ev": 3.17, "below_conduction_edge_in_hse06_ev": 1.88}, {"from_charge": "−1", "to_charge": "0", "above_valence_edge_in_hse06_ev": 0.66, "below_conduction_edge_in_hse06_ev": 4.39}], "u_by_charge_in_hse06_ev": {"0": -0.65}, "states_in_hse06": [{"charge": "+1", "unpaired_electrons": 0, "lowest_of_the_charges_tried_at_fermi_levels": "below 2.16 eV", "formation_energy_in_r2scan_ev": 6.44, "correction_included_in_hse06_ev": 0.06, "bonds_of_the_added_Te": "O at 1.88, O at 1.90, O at 1.90, O at 1.90, O at 1.92, O at 2.04 Å", "other_minima": [{"uncorrected_energy_over_this_in_hse06_ev": 0.21, "unpaired_electrons": 0}], "unpaired_electrons_tried_in_either_method": [0], "starts": {"HSE06": 2, "r²SCAN": 12}, "largest_force_ev_per_angstrom": 0.027, "relaxed_positions_of_atoms_that_moved_over_0.15_angstrom": {"O1": [9.94, 2.5, 7.16], "O2": [6.76, 0.89, 3.11], "O9": [7.49, 3.62, 7.19], "O25": [5.4, 5.91, 6.25], "O26": [0.61, 3.35, 4.72], "O31": [9.9, 0.76, 10.78], "O36": [8.93, 3.27, 9.4], "O38": [9.74, 4.52, 5.84], "O42": [8.96, 2.56, 4.1], "O48": [8.67, 5.27, 2.76], "O49": [8.68, 2.32, 1.45], "O53": [5.54, 6.79, 8.95], "O56": [8.44, 5.82, 8.32], "O65": [7.11, 6.47, 10.89], "Ta81": [7.41, 2.55, 2.88], "Ta86": [8.93, 2.33, 11.09], "Ta93": [10.36, 2.55, 5.3], "Ta104": [9.36, 6.19, 4.42], "Te105": [9.21, 4.17, 7.78]}}, {"charge": "0", "unpaired_electrons": 1, "carriers": "on or beside the defect", "formation_energy_in_r2scan_ev": 8.09, "bonds_of_the_added_Te": "O at 1.84, O at 1.96, O at 1.96, O at 1.97, O at 1.99 Å", "atoms_with_most_spin": [{"atom": "Te105", "spin": 0.33}, {"atom": "O56", "spin": 0.14, "from_the_added_atom_angstrom": 2.0, "bonds": "Ta at 1.91, Te at 1.97 Å"}, {"atom": "O1", "spin": 0.14, "from_the_added_atom_angstrom": 2.0, "bonds": "Ta at 1.87, Te at 1.99 Å"}, {"atom": "O9", "spin": 0.13, "from_the_added_atom_angstrom": 2.0, "bonds": "Ta at 1.87, Te at 1.96 Å"}], "unpaired_electrons_tried_in_either_method": [1], "starts": {"HSE06": 1, "r²SCAN": 9}, "largest_force_ev_per_angstrom": 0.022, "relaxed_positions_of_atoms_that_moved_over_0.15_angstrom": {"O3": [1.21, 6.88, 7.25], "O9": [7.4, 3.57, 7.26], "O19": [7.68, 5.57, 5.41], "O36": [8.92, 3.09, 9.38], "O42": [8.88, 2.28, 4.07], "O49": [8.7, 2.33, 1.46], "O55": [10.93, 4.77, 8.49], "O68": [6.43, 3.44, 4.29], "Ta86": [8.92, 2.25, 11.12], "Te105": [9.13, 4.2, 7.93]}}, {"charge": "−1", "unpaired_electrons": 0, "carriers": "on or beside the defect", "lowest_of_the_charges_tried_at_fermi_levels": "above 2.16 eV", "formation_energy_in_r2scan_ev": 9.2, "correction_included_in_hse06_ev": 0.05, "bonds_of_the_added_Te": "O at 1.88, O at 2.02, O at 2.07, O at 2.11, O at 2.11 Å", "unpaired_electrons_tried_in_either_method": [0, 2], "starts": {"HSE06": 1, "r²SCAN": 19}, "largest_force_ev_per_angstrom": 0.044, "relaxed_positions_of_atoms_that_moved_over_0.15_angstrom": {"O1": [9.95, 2.56, 6.91], "O2": [6.69, 0.8, 2.91], "O6": [8.23, 4.34, 11.56], "O9": [7.33, 3.58, 7.27], "O17": [4.5, 12.24, 4.24], "O19": [7.67, 5.57, 5.39], "O31": [9.9, 0.75, 10.74], "O34": [2.67, 1.23, 5.43], "O36": [8.96, 3.15, 9.31], "O38": [9.9, 4.44, 4.98], "O42": [8.91, 2.17, 4.02], "O43": [1.61, 4.74, 10.46], "O49": [8.73, 2.43, 1.4], "O51": [10.66, 3.35, -0.04], "O52": [1.69, 3.32, 1.35], "O54": [4.81, 2.96, 6.47], "O55": [11.12, 4.66, 8.48], "O56": [8.11, 5.81, 8.76], "O65": [7.03, 6.64, 11.14], "O68": [6.51, 3.38, 4.3], "Ta81": [7.41, 2.45, 2.84], "Ta86": [8.92, 2.32, 11.03], "Te105": [9.16, 4.26, 7.8]}}]}